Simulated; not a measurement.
{"formula": "Zn5Ga", "space_group": "Amm2", "property": "Bader charges", "method": {"name": "r²SCAN, with Bader's analysis of the density", "program": "our DFT code", "known_error": "In our tests on over 100 crystals, our DFT code's and VASP's mean charges of an element differed by 0.01 e in the median, and by about 0.3 e at most, in perchlorates, where our DFT code's match a calculation with all the electrons."}, "notes": ["Sites are numbered by element in the order of the structure's list, and are given only where an element's atoms differ by 0.05 e or more.", "A Bader charge is not an oxidation state: in a salt it's usually smaller, and in an alloy it also counts how the atoms share the space.", "Our own script averages the atoms' charges, and gives any maximum of the density on a bond between two like atoms of a non-metal or metalloid to those atoms.", "Electrons between the atoms, as in an electride, count as an atom's unless the density has a maximum there."], "values": {"mean_charges_e": {"Zn": 0.02, "Ga": -0.1}, "charges_of_unlike_sites_e": {"Zn1": 0.0, "Zn2": -0.01, "Zn3": 0.01, "Zn4": 0.05, "Zn5": 0.05}, "mean_basin_volumes_Å3": {"Zn": 14.9, "Ga": 16.7}}, "structure": {"cell": {"a": 5.156, "b": 2.627, "c": 13.467}, "sites": [["Zn", "2a", 0, 0, 0], ["Zn", "2a", 0, 0, 0.3329], ["Zn", "2a", 0, 0, 0.6664], ["Zn", "2b", 0.5, 0, 0.1097], ["Zn", "2b", 0.5, 0, 0.772], ["Ga", "2b", 0.5, 0, 0.441]], "relaxed_in": "r²SCAN", "starting_structure": "a calculated one, made by putting other elements into a structure from the Materials Project or the Crystallography Open Database and relaxing it with the learned potential PET-OMat"}, "ground_state": {"method": "r²SCAN", "program": "our DFT code", "energy_above_hull_meV_per_atom": 51, "magnetic_order": "none"}, "run_times": {"this_property": ["Our DFT code, r²SCAN single point with Bader charges (6 atoms, 960 k-points): 24 s on 4 vCPUs (AMD EPYC)."]}}